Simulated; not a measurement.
{"formula": "Y4Mg3", "space_group": "I4/mmm", "property": "a calculation that gave no result", "of": {"calculation": "magnetocrystalline anisotropy", "settings": {"functional": "r2SCAN", "self-consistent": false}}, "method": {"name": "magnetocrystalline anisotropy, for the crystal as relaxed in r²SCAN", "program": "dft"}, "notes": ["The remaining notes are on the crystal's structure and ground state.", "r²SCAN can give a metal moments that are too large, or that the real one lacks, and can choose the wrong order."], "caution": "The crystal's structure or ground state is in some doubt; see the notes after the results.", "structure": {"cell": {"a": 3.615, "c": 31.073}, "sites": [["Y", "4e", 0, 0, 0.1493], ["Y", "4e", 0, 0, 0.4306], ["Mg", "2a", 0, 0, 0], ["Mg", "4e", 0, 0, 0.2778]], "relaxed_in": "r²SCAN", "starting_structure": "a calculated one from the Alexandria database"}, "ground_state": {"method": "r²SCAN", "program": "dft", "energy_above_hull_meV_per_atom": 48, "magnetic_order": "ferromagnetic", "kind_of_order_is_decided_in_this_method": false}, "notes_on_the_results": {"notes": ["The anisotropy is not settled, since the spins' response to spin–orbit coupling could not be solved.", "The remaining notes are on the crystal's structure and ground state.", "The magnetic order is undecided, since the lowest states are too close to rank with confidence."]}, "run_times": {"this_calculation": ["r²SCAN single point with force-theorem magnetic anisotropy, stopped by an error (7 atoms, 200 k-points, spin-polarised): 23 s on 16 vCPUs (AMD EPYC)."]}}